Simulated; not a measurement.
{"formula": "Sr(NO3)2", "space_group": "Pa-3", "property": "point defect", "of": {"defect": "interstitial Cu"}, "method": {"name": "r²SCAN supercell at one k-point, searched from several starting structures in PBEsol, relaxed in VASP, given its energies by single points in our DFT code, corrected for its size, and set against HSE06's band edges", "program": "VASP 6.6.1 for the supercells' structures, with our DFT code for their energies, our DFT code for the band edges and the permittivity, and pydefect 0.10.1 for the correction", "known_error": "Twenty-nine levels of Ti to Cu, nearly all in tetrahedral semiconductors, were 0.2 eV from measured ones on average, but both in gaps of over 3.5 eV were 0.8 too high; formation energies were 0.5 eV off for Schottky and Frenkel pairs, nearly all in halides, and a like calculation of neutral oxygen vacancies was 0.8 eV off. All those tests but the oxygen vacancies' had VASP's energies for the supercells, and not our DFT code's. The cells weren't relaxed again in our DFT code, which would usually change the energies only slightly. A capture's relaxation and emission peak are more sensitive to that."}, "notes": ["Where Cu has a partly filled d or f shell, its levels are less sure, since r²SCAN misplaces such a shell.", "The remaining notes are on the crystal's structure and ground state.", "The gap in r²SCAN is typically 20 to 30% too narrow, by our tests."], "caution": "Some of these results are doubtful; see the notes after them.", "values": {"host_band_gap_eV": 5.88, "stable_charges": [2, 1, 0], "further_charges_may_be_stable": true, "transition_levels": [{"charges": "+2/+1", "above_valence_band_eV": 1.09, "below_conduction_band_eV": 4.79}, {"charges": "+1/0", "above_valence_band_eV": 4.38, "below_conduction_band_eV": 1.5}], "formation_energy_with_fermi_level_at_valence_band_top_eV": {"+2": -0.88, "+1": 0.21, "0": 4.59}, "formation_energy_with_fermi_level_in_mid_gap_eV": 3.15, "growth_for_these_energies": {"chemical_potentials_from_elements_at_0_K_eV": {"Cu": -1.62}, "in_equilibrium_with": ["N₂ gas at 1000 K and 1 bar", "solid SrO from the Materials Project", "solid Sr₄Cu₂O₇ from the Materials Project"]}, "unpaired_electrons": {"+2": 1, "+1": 0, "0": 1}, "capture_of_a_carrier": {"charge_before": 0, "captures": "hole", "zero_phonon_line_eV": 4.38, "relaxation_energy_eV": 0.86, "mean_phonon_energy_meV": 87, "huang_rhys_factor": 9.9, "classical_barrier_to_nonradiative_capture_eV": 3.6, "emission_peak_if_radiative_eV": 3.52, "emission_width_at_300_K_eV": 0.67}}, "structure": {"cell": {"a": 7.767}, "sites": [["Sr", "4a", 0, 0, 0], ["N", "8c", 0.3412, 0.3412, 0.3412], ["O", "24d", 0.0273, 0.7296, 0.7806]], "relaxed_in": "r²SCAN", "starting_structure": "a measured one from the Crystallography Open Database"}, "ground_state": {"method": "r²SCAN", "program": "our DFT code", "energy_above_hull_meV_per_atom": 0, "magnetic_order": "none"}, "notes_on_the_results": {"notes": ["Charges from +3 to −3 were calculated, in a supercell of 72 atoms whose images lie 11.0 Å apart. There, at one mean-value k-point, away from Γ, VASP relaxed 17 defect structures with PBEsol, and then, with r²SCAN, the best at each charge that the defect held. A relaxation stops, often at its first step in the second functional, once it is predicted to gain under 4 meV more in the first or 8 meV in the second, and that gain is counted. One that runs out of steps may have up to 50 meV left. The size correction (after Kumagai and Oba) uses a static permittivity of 5.6.", "Aligned by the mean electrostatic potential, HSE06's valence-band top lies 0.93 eV below r²SCAN's, and its conduction-band bottom 0.58 eV above r²SCAN's, whose gap is 4.36 eV with the supercell's settings. Unless it is said below, a deep level stays put while those edges move, so its depth changes by that edge's shift.", "The formation energies and levels are from single points in our DFT code with r²SCAN, at the same k-point, on the structures that VASP relaxed: the perfect cell's and the defect's at charges of +3, +2, +1, 0, −1, −2 and −3. The elements' energies are our DFT code's too, as the chemical potentials are. The structures, the spins, the orbitals that decide which states count and the relaxation that follows a capture are VASP's. So are r²SCAN's own gap and band edges above, and the energy by which the perfect crystal traps a carrier, which therefore compares only roughly with the energies here.", "At a charge of +1, it has 4 O at 1.95 to 2.18 Å. At a charge of 0, with one unpaired electron and 48% of the atoms' spin on two N, it has 4 O at 1.94 to 2.23 Å. At a charge of +2, with one unpaired electron and 66% of the atoms' spin on one Cu, it has 5 O at 1.90 to 2.29 Å. At a charge of −1, with two unpaired electrons and 78% of the atoms' spin on two N and three O, it has 3 O at 1.90 to 2.26 Å. At a charge of −2, with one unpaired electron and 84% of the atoms' spin on one N and two O, it has 1 N at 1.87 Å and 1 O at 1.92 Å.", "By these energies the crystal can't form from N₂ and O₂ at 1000 K and 1 bar (−1.03 eV for N and −1.10 eV for O), so the growth that needs the least of those gases is taken, whether or not it is the best. From its element at 0 K, whatever else that would form, it costs 1.62 eV less.", "At a charge of 0 the defect can capture a hole from the valence-band top, which frees 4.38 eV. The atoms then move, by 2.1 amu^½ Å in mass-weighted distance, and give 0.86 eV to phonons, so the emission peaks at 3.52 eV. Of that relaxation, 0.43 eV is the correction for the cell's size, mostly for the ions' polarisation beyond it. The motion and its forces are only those within the cell. By the forces that set off that motion, the phonons' mean energy is 87 meV, and so the Huang–Rhys factor is 9.9. That makes the band 0.64 eV wide at half its height in the cold, and 0.67 eV at 300 K. The two states' parabolas cross 3.6 eV up, which is the classical barrier to capture without light. Any error in HSE06's gap passes into these energies. Stiff modes rule the phonons' mean energy, so the Huang–Rhys factor is a lower bound. This isn't the light of a transition within Cu's own d or f shells, which wasn't calculated. The hole is taken from its band's edge, though by this method it first traps itself in this crystal, by 1.00 eV, which would lower the zero-phonon line by as much. In our tests in GaN, this method's emission peaks were 0.15 to 0.9 eV too low.", "At a charge of −1, but for the move of the conduction-band bottom to HSE06's, electrons are bound hardly more deeply than in the perfect crystal, if at all, and may lie on the host. So that charge isn't counted. A charge more negative than −1 would be unusual for this defect, and isn't counted. Its last electrons may be trapped on the host's atoms beside it. Whether a charge more negative than 0 is stable isn't known, since that turns on an energy that this method can't give.", "These numbers aren't settled, and are only for information. With the Fermi level at the valence-band top, the formation energy came out at 9.09 eV at a charge of −1, 14.29 eV at −2 and 19.89 eV at −3. Counted from the valence-band top, the runs put the level (0/−1) at 4.50 eV, the level (−1/−2) at 5.20 eV and the level (−2/−3) at 5.60 eV.", "With the Fermi level at the valence-band top, the formation energy is 1.34 eV at a charge of +3. By these runs that charge is never stable, and in a larger cell the defect may not keep it.", "With the Fermi level less than 0.44 eV above the valence-band top its energy is below zero, so it would form until it had pushed the Fermi level back.", "The size correction reaches 1.6 eV, so the energy at a charge of +2 is less sure. By this method, the last hole at a charge of +2 is bound hardly more deeply, if at all, than one that traps itself in the perfect crystal, which gains 1.00 eV with its self-interaction avoided. So it may belong or pass to the host, and that charge may not be stable. Each charge's spin was chosen at a k-point that splits degenerate levels, and in PBEsol unless another came close there, so a higher one may be the true one. Only its likeliest places were calculated, so a lower one may have been missed. Only the nearest neighbours are listed, so longer bonds may be left out. HSE06 often makes so wide a gap too narrow, by a few tenths of an eV or, in the widest, by over 2 eV, so levels may lie further from one edge or both than is given, and one just inside the true gap may be missed. The edges' error also passes into the formation energies of charged states, and of those with a shallow or localised carrier."]}, "run_times": {"this_property": ["Our DFT code, r²SCAN single point, 9 runs: from 7 s (36 atoms, 3×3×3 k-mesh) to 48 s (73 atoms, 1 k-point, spin-polarised) on 4 vCPUs (Intel Xeon), summing to 4.4 min.", "Our DFT code, HSE06 single point (36 atoms, 3×3×3 k-mesh): 44 s on 16 vCPUs (AMD EPYC).", "Our DFT code, HSE06 single point with band energies (36 atoms, 3×3×3 k-mesh, bands at 1 k-point): 76 s on 16 vCPUs (AMD EPYC).", "Our DFT code, r²SCAN single point with band energies (36 atoms, 54 k-points, bands at 4 k-points): 16 s on 4 vCPUs (AMD EPYC).", "Our DFT code, r²SCAN DFPT Γ-point phonons, permittivity and Born charges with their ground state (36 atoms, 3×3×3 k-mesh, further k-points of its own for the field's response): 47 s on 16 vCPUs (AMD EPYC).", "pydefect, finite-size charge corrections, 24 runs: 2 to 4 s each on 4 vCPUs, summing to 66 s.", "Its runs, timed or not, include those on the perfect crystal, and any on an element, but not those behind its hull of competing phases."]}}